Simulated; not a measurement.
{"formula": "Cs2HgBr", "space_group": "Cmcm", "property": "plasma frequency and Fermi velocity", "method": {"name": "r²SCAN+rVV10", "program": "The DFT code and BoltzTraP2 26.3.1", "known_error": "In our tests on 28 metals, its plasma frequencies missed the measured ones by 13% in the median and were mostly too high, most of all in the magnets Fe and FeSn, at 1.7 and 2.6 times the measured."}, "notes": ["BoltzTraP2 interpolated the bands from 650 irreducible k-points. The sums over the Fermi surface are at 300 K, without spin–orbit coupling. The plasma frequency is Drude's, unscreened. All electrons are taken to have one mean free path λ, which isn't calculated. Correlations that make electrons heavier are left out."], "structure": {"cell": {"a": 5.207, "b": 29.098, "c": 5.078}, "sites": [["Cs", "4c", 0, 0.07, 0.25], ["Cs", "4c", 0, 0.3156, 0.25], ["Hg", "4c", 0, 0.4725, 0.25], ["Br", "4c", 0, 0.1931, 0.25]], "relaxed_in": "r²SCAN+rVV10", "starting_structure": "a calculated one from the Alexandria database"}, "values": {"plasma_frequency_eV": 2.23, "rms_fermi_velocity_1e5_m_per_s": 4.37, "resistivity_times_mean_free_path_1e-16_ohm_m2": 49.2, "lowest_plasma_frequency_eV": 0.42, "highest_plasma_frequency_eV": 3.19, "resistivity_times_mean_free_path_along_best_axis_1e-16_ohm_m2": 26.7, "resistivity_times_mean_free_path_along_worst_axis_1e-16_ohm_m2": 944}, "ground_state": {"method": "r²SCAN+rVV10", "program": "dft", "energy_above_hull_meV_per_atom": 53, "magnetic_order": "none"}, "notes_on_the_results": {"notes": ["The plasma frequency is 3.19 eV along c, 2.13 along a and 0.42 along b, with a root mean square of 2.23. On their own k-mesh, these sums have 0.48 states per eV and atom at the Fermi level.", "The resistivity times λ is 26.7 × 10⁻¹⁶ Ω m² along c, 44.5 along a and 944 along b, with a harmonic mean of 49.2."]}, "run_times": {"this_property": ["r²SCAN+rVV10 single point with band energies, 7 runs (8 atoms, 120 k-points): from 8 s (bands at 50 k-points) to 37 s (bands at 320 k-points) on 16 vCPUs, summing to 2.2 min.", "BoltzTraP2, band interpolation and Boltzmann transport, 4 runs (8 atoms, 3 bands): from 2 s (50 irreducible k-points) to 4 s (650 irreducible k-points) on 4 vCPUs (AMD EPYC), summing to 10 s.", "Together these used 36 vCPU-minutes."]}}